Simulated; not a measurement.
{"formula": "Ag2CuAsO4", "space_group": "P1", "property": "point defect", "of": {"defect": "Ni on Cu's site"}, "method": {"name": "r²SCAN supercell at one k-point, searched from several starting structures in PBEsol, relaxed in VASP, given its energies by single points in our DFT code, corrected for its size, and set against HSE06's band edges", "program": "VASP 6.6.1 for the supercells' structures, with our DFT code for their energies, our DFT code for the band edges and the permittivity, and pydefect 0.10.1 for the correction", "known_error": "Twenty-nine levels of Ti to Cu, nearly all in tetrahedral semiconductors, were 0.2 eV from measured ones on average, but both in gaps of over 3.5 eV were 0.8 too high; formation energies were 0.5 eV off for Schottky and Frenkel pairs, nearly all in halides, and a like calculation of neutral oxygen vacancies was 0.8 eV off. All those tests but the oxygen vacancies' had VASP's energies for the supercells, and not our DFT code's. The cells weren't relaxed again in our DFT code, which would usually change the energies only slightly."}, "notes": ["Charges from +3 to −1 were calculated, in a supercell of 64 atoms whose images lie 10.1 Å apart. There, at one mean-value k-point, away from Γ, VASP relaxed 26 defect structures with PBEsol, and then, with r²SCAN, the best at each charge that the defect held. A relaxation stops, often at its first step in the second functional, once it is predicted to gain under 4 meV more in the first or 8 meV in the second, and that gain is counted. One that runs out of steps may have up to 50 meV left. The size correction (after Kumagai and Oba) uses a static permittivity of 10.7 to 12.7 by axis.", "Only the nearest neighbours are listed, so longer bonds may be left out.", "The remaining notes are on the crystal's structure and ground state.", "r²SCAN binds monovalent Cu in oxides too weakly against divalent Cu and the metal, by about 0.1 eV for each Cu atom in our test against measurement. So it makes Cu₂O unstable against CuO and Cu, though the real one is stable.", "r²SCAN puts Cu's and Ag's filled d levels too high, so such a compound's gap is typically 0.8 to 1.5 eV too narrow, and can close."], "caution": "Some of these results are doubtful; see the notes after them.", "structure": {"cell": {"a": 4.998, "b": 5.058, "c": 5.294, "alpha": 63.7, "beta": 64.95, "gamma": 85.22}, "sites": [["Ag", "1a", 0, 0, 0], ["Ag", "1a", 0.1661, 0.7502, 0.5344], ["Cu", "1a", 0.3814, 0.6061, 0.9755], ["As", "1a", 0.7407, 0.3126, 0.4837], ["O", "1a", 0.0924, 0.2628, 0.2618], ["O", "1a", 0.5272, 0.9908, 0.6308], ["O", "1a", 0.6147, 0.5976, 0.2576], ["O", "1a", 0.753, 0.3794, 0.7667]], "relaxed_in": "r²SCAN", "starting_structure": "a calculated one from the Alexandria database"}, "values": {"host_band_gap_eV": 1.1, "stable_charges": [1, 0], "further_charges_may_be_stable": true, "transition_levels": [{"charges": "+1/0", "above_valence_band_eV": null, "below_conduction_band_eV": null}], "formation_energy_with_fermi_level_at_valence_band_top_eV": {"+1": 0.07, "0": null}, "formation_energy_with_fermi_level_in_mid_gap_eV": 0.62, "growth_for_these_energies": {"favours_the_defect": "most", "chemical_potentials_from_elements_at_0_K_eV": {"Ni": -1.87, "Cu": -0.65}, "in_equilibrium_with": ["the phases into which the crystal would decompose, in its place", "elemental Ag", "O₂ gas at 1000 K and 1 bar", "solid AgCu₄(AsO₄)₃ from the Materials Project", "solid Ag₃AsO₄ (structure by analogy)", "solid NiAs₂O₆ from the Materials Project"]}, "unpaired_electrons": {"+1": 2}}, "ground_state": {"method": "r²SCAN", "program": "our DFT code", "energy_above_hull_meV_per_atom": 71, "magnetic_order": "none"}, "notes_on_the_results": {"notes": ["Aligned by the mean electrostatic potential, HSE06's valence-band top lies 0.74 eV below r²SCAN's, and its conduction-band bottom 0.04 eV above r²SCAN's, whose gap is 0.31 eV with the supercell's settings. Unless it is said below, a deep level stays put while those edges move, so its depth changes by that edge's shift.", "The formation energies and levels are from single points in our DFT code with r²SCAN, at the same k-point, on the structures that VASP relaxed: the perfect cell's and the defect's at charges of +3, +1, 0 and −1. The elements' energies are our DFT code's too, as the chemical potentials are. The structures, the spins, the orbitals that decide which states count and the band masses are VASP's. So are r²SCAN's own gap and band edges above.", "The level (+1/0) isn't given: a further electron may well be held like the one before it, but this method can't show how deeply. It isn't known whether the defect can turn negative.", "At a charge of +1, with two unpaired electrons and 82% of the atoms' spin on one Ni, it has 4 O at 1.93 to 2.00 Å, where Cu had 4 O at 1.90 to 2.24 Å.", "These energies put the crystal 71 meV per atom above its competing phases of other formulas, so it is taken as level with them, which narrows the chemical potentials' range or fixes them.", "Where Ni has a partly filled d or f shell, its levels are less sure, since r²SCAN misplaces such a shell. At a charge of −1 a state with two unpaired electrons lay lowest in PBEsol, but had some of its charge in a band. So the one that was kept, with no unpaired electrons, may be an excited state, and that charge more stable than it seems.", "These further numbers aren't settled. By r²SCAN's own states, at +3, +1, 0 and −1, (+1/0) lies 0.07 eV inside the conduction band. A carrier in a wide orbital is counted from its band edge there, and moves with it from r²SCAN to HSE06. The energy of so spread an electron depends on the cell. At its one k-point, the perfect crystal's lowest empty level lies 0.40 eV above the conduction-band bottom.", "These numbers aren't settled, and are only for information. With the Fermi level at the valence-band top, the formation energy came out at 3.96 eV at a charge of +3 and 1.06 eV or less at 0. A bound isn't a run's energy, but that of the next charge with a weakly bound carrier added.", "With the Fermi level at the valence-band top, the formation energy is 3.34 eV at a charge of −1. By these runs that charge is never stable, and in a larger cell the defect may not keep it.", "O₂ is taken as no richer than at 1000 K and 1 bar, and all else is at 0 K. No growth is in equilibrium with so unstable a crystal. Its own atoms' chemical potentials are on average 0.07 eV higher than those that are used, and one element's may be many times that, which would shift the formation energies, but not the levels."]}, "run_times": {"this_property": ["Our DFT code, r²SCAN single point, 6 runs: from 7 s (8 atoms, 100 k-points) to 3.4 min (64 atoms, 1 k-point, spin-polarised, charged cell) on 4 vCPUs (Intel Xeon), summing to 11 min.", "Our DFT code, HSE06 single point with band energies (8 atoms, 150 k-points, bands at 2 k-points): 2.1 min on 16 vCPUs (AMD EPYC).", "Our DFT code, r²SCAN single point with band energies (8 atoms, 180 k-points, bands at 4 k-points): 24 s on 4 vCPUs (Intel Xeon 6975P-C).", "Our DFT code, r²SCAN DFPT Γ-point phonons, permittivity and Born charges with their ground state (8 atoms, 216 k-points, further k-points of its own for the field's response): 1.9 min on 16 vCPUs (AMD EPYC).", "pydefect, finite-size charge corrections, 26 runs: 2 to 3 s each on 4 vCPUs, summing to 59 s.", "Its runs, timed or not, include those on the perfect crystal, and any on an element, but not those behind its hull of competing phases."]}}